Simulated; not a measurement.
{"material": "amorphous SiO₂/largely crystalline HfO₂ with an oxide layer of 75% Dy and 25% Ce", "family": "dipole layers between amorphous silica and largely crystalline hafnia", "design": {"dopant": "Ce", "codopant": "Dy", "share": 75}, "added_cations_1e14_per_cm2": {"Ce": 1.81, "Dy": 5.44}, "method": "Learned potentials made this structure. NEP89 quenched the two films, and PET-MAD relaxed them, and then, with every mass set to 25 u, melted the middle of the stack at 5000 K, held it at 3200 K for 4.5 ps, cooled it to 1400 K in 9 ps and then to 100 K, and relaxed it. r²SCAN in our DFT code at 500 eV (PAW, Γ point, dipole correction) then relaxed it for up to 12 steps, towards 0.12 eV/Å. Atoms tagged 0 stayed where the potentials put them, and those tagged 2 moved as one body. The undoped stacks' and crystalline oxides' values were calculated beforehand in our DFT code, with the same PAW files. A threshold shift is the vacuum step of a blank, which is the same stack with a layer of HfO₂, less this stack's. The learned potential is poor for open 4f shells, so it melted Y in place of Dy, and only the DFT relaxation tells the two apart. There Dy is trivalent, with its 4f electrons held in the core, so their levels are left out of the gap.", "check_against_measurements": "This method missed its check: for six elements, differences between mean shifts were 0.32 V off, where 0.25 was allowed and predicting no change gives 0.44. That supports a large change's direction, and not its size. The other quantities are unchecked. No measured shift was compared for Ce. Measured with Dy alone, in other stacks: about −0.25 V from a 1 nm cap, of which an unknown share reached the interface (Van Elshocht et al., Journal of Vacuum Science and Technology B 27, 209, 2009).", "limits": "There is no silicon channel, gate metal or fixed charge, and the layer was put at the interface by hand. The potentials have no explicit long-range electrostatics. PET-MAD's energies favour large dipoles more than r²SCAN's do, so it probably exaggerates differences between layers. The slab's free faces can set its gap. The melt's height is fixed by an assumed volume for each oxide, which the added thickness mostly repeats.", "note": "This is one small glass. Its step scatters from glass to glass by 0.6 to 1.2 V, depending on the layer, so only the mean of many is a prediction. A state's shares are as our DFT code divides it among the atoms, and another division would give other shares.", "caution": "Some of these results are doubtful; see the notes after them.", "zero_of_the_shifts": "The blank only adds HfO₂ to HfO₂, which should shift nothing, yet its vacuum step lies 0.26 ± 0.05 V from that of the stack with no layer, for an unknown cause. So the zero of these shifts is unsure by about that much, and those from the blank were mostly more negative than the measured ones.", "threshold_shift_of_all_cells_V": {"mean": -0.515, "standard_error": 0.065, "cells": 123, "mean_from_the_stack_with_no_layer": -0.246}, "r2SCAN": {"vacuum_step_hafnia_less_silica_eV": -1.309, "slab_gap_eV": 1.024, "highest_filled_state_shares": {"Si": 0.0, "O": 0.94, "Hf": 0.04, "Dy": 0.02, "Ce": 0.0}, "lowest_empty_state_shares": {"Si": 0.0, "O": 0.03, "Hf": 0.0, "Dy": 0.0, "Ce": 0.97}, "threshold_shift_V": -0.385, "largest_force_left_eV_per_angstrom": 0.384, "dopants": {"Ce": {"effective_coordination_number": 3.6, "oxygen_bond_angstrom": 2.148, "share_of_its_oxygens_on_Si": 0.71, "share_of_its_oxygens_on_Hf": 0.14}, "Dy": {"effective_coordination_number": 4.92, "oxygen_bond_angstrom": 2.248, "share_of_its_oxygens_on_Si": 0.44, "share_of_its_oxygens_on_Hf": 0.59}}, "Si_O_Si_bridges": 40, "oxygens_on_one_Si": 16, "O_O_bonds": 0}, "structure_from_the_learned_potentials": {"cell_angstrom": [10.5, 10.5, 29.0], "elements": "Si O O O O O Si O O O O O Si Si O Si O O O Si O O O Si O Si Si Si O O Si Si O Si Si Si O O O Si Si O Si O O Si O O O O O Si O Si O O O O Si O Si O Si O O O O O O O O O O O O O O O Hf Hf O O O O O Hf Hf Hf Hf O O O O O O O Hf O Hf Hf O Hf O Hf Hf O O O O O Hf O O O O O O Hf O O O Hf O O Hf Hf O Hf O O Hf O Hf Hf O Hf O O O O O O Hf Hf O Dy Ce Dy O Ce O O Dy O O O O Dy O Dy Dy O O O O", "tags": "110111110011111110000100100001110110001000001000001010101010001011100111111222121221212111212211212222212221112112122112121111122212212211122211111111111111111111111", "positions_angstrom": [[9.417, 1.624, 11.485], [3.853, 4.224, 15.262], [5.498, 1.942, 7.642], [8.122, 7.536, 11.073], [3.354, 0.913, 15.509], [2.142, 5.257, 10.178], [2.426, 6.591, 9.307], [1.385, 6.927, 15.899], [8.62, 5.064, 6.542], [3.021, 6.167, 7.848], [0.642, 7.255, 13.368], [10.213, 2.029, 10.09], [4.092, 5.238, 13.995], [2.137, 10.363, 15.257], [5.218, 1.459, 12.104], [10.417, 5.784, 12.973], [4.087, 9.88, 10.832], [2.45, 4.68, 5.639], [6.457, 4.384, 7.871], [3.416, 8.642, 6.103], [3.221, 0.674, 7.282], [8.414, 5.882, 9.012], [1.993, 8.897, 6.899], [6.089, 3.212, 6.819], [4.256, 8.815, 16.557], [8.752, 9.887, 7.164], [2.376, 6.126, 6.333], [6.188, 8.374, 7.654], [5.011, 3.895, 5.816], [3.555, 7.488, 10.024], [3.982, 0.944, 11.227], [7.071, 8.23, 12.097], [9.232, 0.253, 5.864], [8.407, 6.005, 10.649], [10.26, 0.566, 13.478], [0.744, 7.982, 7.425], [3.233, 3.182, 7.634], [9.786, 8.64, 7.336], [1.1, 7.504, 8.956], [7.53, 5.58, 7.658], [8.826, 3.444, 6.443], [0.48, 1.343, 7.482], [0.002, 1.269, 5.922], [3.533, 9.895, 5.072], [3.951, 1.773, 9.769], [3.462, 3.5, 6.035], [7.404, 2.807, 5.972], [4.726, 8.61, 7.036], [8.807, 0.345, 8.483], [3.287, 2.171, 5.128], [6.703, 2.988, 14.041], [3.953, 1.818, 8.183], [7.39, 7.811, 13.649], [2.821, 0.724, 5.675], [2.606, 1.569, 11.84], [9.991, 2.781, 5.515], [7.152, 9.796, 11.897], [9.069, 2.975, 7.985], [4.773, 8.453, 10.443], [6.768, 6.92, 7.236], [9.789, 1.638, 8.542], [0.836, 6.633, 6.495], [1.911, 7.408, 14.472], [7.237, 9.408, 6.99], [4.081, 4.402, 12.577], [10.113, 0.171, 11.88], [7.874, 1.976, 11.485], [3.229, 7.18, 5.422], [1.272, 0.677, 5.161], [9.845, 5.689, 11.44], [7.288, 5.023, 11.191], [5.896, 8.574, 9.243], [0.674, 5.067, 19.36], [8.768, 5.357, 20.287], [3.674, 5.342, 20.341], [10.023, 5.314, 23.878], [1.966, 5.32, 23.918], [7.534, 3.572, 22.11], [5.159, 0.094, 19.801], [0.818, 0.064, 23.498], [9.146, 10.192, 14.234], [10.06, 3.564, 21.921], [1.967, 8.813, 23.918], [0.587, 3.911, 16.57], [4.767, 5.326, 23.859], [7.733, 8.756, 18.435], [3.398, 8.819, 22.383], [4.582, 3.542, 19.762], [5.847, 3.794, 15.594], [9.178, 8.794, 20.162], [4.769, 1.825, 23.861], [8.794, 1.78, 20.306], [10.06, 7.066, 21.922], [4.808, 7.071, 21.901], [1.613, 10.046, 16.75], [6.308, 8.857, 19.958], [8.651, 5.322, 22.406], [8.522, 3.57, 18.345], [8.65, 1.822, 22.405], [0.818, 7.066, 23.5], [7.536, 7.074, 22.11], [6.059, 0.074, 23.493], [4.767, 8.823, 23.857], [10.192, 0.199, 19.804], [0.819, 3.565, 23.5], [2.28, 0.066, 22.1], [4.808, 3.569, 21.905], [6.016, 5.016, 19.475], [3.645, 6.909, 18.175], [3.591, 1.771, 20.282], [6.06, 3.573, 23.492], [5.868, 2.154, 16.758], [1.198, 7.532, 18.645], [7.207, 5.324, 23.922], [6.352, 7.129, 18.106], [2.282, 3.569, 22.103], [10.023, 8.822, 23.877], [7.592, 5.46, 18.375], [8.956, 6.976, 18.288], [1.969, 1.815, 23.917], [9.863, 2.175, 13.08], [6.06, 7.073, 23.49], [7.292, 4.886, 16.449], [6.078, 1.961, 19.489], [2.693, 8.813, 18.168], [9.907, 3.56, 19.827], [3.902, 0.177, 18.239], [3.399, 1.818, 22.386], [7.21, 1.825, 23.928], [7.532, 0.075, 22.111], [7.613, 1.671, 18.038], [7.207, 8.825, 23.923], [3.398, 5.321, 22.385], [4.921, 6.991, 19.682], [2.279, 7.069, 22.098], [8.65, 8.824, 22.404], [7.837, 8.367, 16.37], [3.73, 8.772, 20.089], [3.332, 3.586, 18.197], [4.807, 0.072, 21.904], [10.027, 1.816, 23.874], [10.058, 0.062, 21.918], [10.266, 6.901, 19.793], [5.01, 0.193, 16.402], [0.564, 2.074, 19.24], [2.288, 1.616, 18.117], [9.463, 3.664, 15.501], [5.926, 7.745, 15.487], [5.598, 5.717, 14.417], [2.117, 3.65, 11.559], [1.467, 10.144, 19.277], [6.443, 10.38, 17.939], [6.188, 3.489, 11.993], [5.528, 7.78, 11.712], [8.913, 0.062, 18.246], [1.019, 4.599, 13.114], [1.08, 0.712, 14.352], [2.04, 5.459, 17.628], [8.49, 2.016, 16.19], [9.195, 8.01, 14.815], [7.041, 0.663, 13.43], [9.334, 5.681, 14.182], [5.971, 9.975, 14.858], [3.175, 6.564, 13.923], [2.321, 8.983, 14.395]]}, "structure_after_r2SCAN": {"cell_angstrom": [10.5, 10.5, 29.0], "elements": "Si O O O O O Si O O O O O Si Si O Si O O O Si O O O Si O Si Si Si O O Si Si O Si Si Si O O O Si Si O Si O O Si O O O O O Si O Si O O O O Si O Si O Si O O O O O O O O O O O O O O O Hf Hf O O O O O Hf Hf Hf Hf O O O O O O O Hf O Hf Hf O Hf O Hf Hf O O O O O Hf O O O O O O Hf O O O Hf O O Hf Hf O Hf O O Hf O Hf Hf O Hf O O O O O O Hf Hf O Dy Ce Dy O Ce O O Dy O O O O Dy O Dy Dy O O O O", "tags": "110111110011111110000100100001110110001000001000001010101010001011100111111222121221212111212211212222212221112112122112121111122212212211122211111111111111111111111", "positions_angstrom": [[9.04, 1.326, 11.242], [3.39, 3.879, 14.824], [5.498, 1.942, 7.642], [8.044, 7.488, 10.803], [3.046, 0.497, 15.015], [1.898, 5.152, 10.031], [2.365, 6.524, 9.299], [1.25, 6.894, 15.6], [8.62, 5.064, 6.542], [3.021, 6.167, 7.848], [0.373, 6.771, 13.145], [10.156, 1.99, 10.113], [3.704, 4.835, 13.541], [1.792, 10.053, 14.632], [5.027, 1.202, 12.135], [10.156, 5.311, 12.849], [3.931, 9.776, 10.589], [2.45, 4.68, 5.639], [6.457, 4.384, 7.871], [3.416, 8.642, 6.103], [3.221, 0.674, 7.282], [8.428, 5.761, 8.978], [1.993, 8.897, 6.899], [6.089, 3.212, 6.819], [3.843, 8.183, 15.81], [8.752, 9.887, 7.164], [2.376, 6.126, 6.333], [6.188, 8.374, 7.654], [5.011, 3.895, 5.816], [3.547, 7.26, 10.122], [3.854, 0.782, 11.15], [7.142, 8.201, 11.936], [9.232, 0.253, 5.864], [8.147, 5.886, 10.569], [9.937, 0.045, 13.11], [0.744, 7.982, 7.425], [3.233, 3.182, 7.634], [9.786, 8.64, 7.336], [1.11, 7.528, 8.958], [7.53, 5.58, 7.658], [8.826, 3.444, 6.443], [0.48, 1.343, 7.482], [0.002, 1.269, 5.922], [3.533, 9.895, 5.072], [3.978, 1.803, 9.783], [3.462, 3.5, 6.035], [7.404, 2.807, 5.972], [4.726, 8.61, 7.036], [8.807, 0.345, 8.483], [3.287, 2.171, 5.128], [6.523, 2.761, 13.676], [3.953, 1.818, 8.183], [7.446, 7.418, 13.33], [2.821, 0.724, 5.675], [2.385, 1.32, 11.594], [9.991, 2.781, 5.515], [7.296, 9.774, 11.9], [9.069, 2.975, 7.985], [4.702, 8.354, 10.402], [6.768, 6.92, 7.236], [9.789, 1.638, 8.542], [0.836, 6.633, 6.495], [1.696, 7.163, 14.068], [7.237, 9.408, 6.99], [3.671, 4.016, 12.121], [9.871, -0.093, 11.473], [7.62, 1.935, 10.912], [3.229, 7.18, 5.422], [1.272, 0.677, 5.161], [9.453, 5.326, 11.398], [6.856, 5.069, 10.994], [5.851, 8.493, 9.239], [0.222, 4.32, 18.924], [8.269, 4.607, 19.705], [3.082, 4.611, 19.684], [9.455, 4.562, 23.283], [1.398, 4.568, 23.322], [6.966, 2.82, 21.514], [4.581, -0.656, 19.234], [0.25, -0.687, 22.903], [9.185, 9.483, 14.014], [9.492, 2.812, 21.326], [1.399, 8.062, 23.322], [0.183, 3.202, 16.257], [4.2, 4.574, 23.264], [7.188, 8.051, 17.974], [2.83, 8.067, 21.788], [4.107, 2.779, 19.197], [5.356, 3.277, 15.155], [8.657, 8.037, 19.595], [4.201, 1.074, 23.266], [8.228, 1.053, 19.652], [9.492, 6.314, 21.326], [4.241, 6.319, 21.306], [1.186, 9.612, 16.063], [5.774, 8.2, 19.492], [8.083, 4.57, 21.81], [8.13, 2.858, 17.702], [8.083, 1.07, 21.81], [0.25, 6.315, 22.905], [6.968, 6.322, 21.515], [5.491, -0.678, 22.898], [4.2, 8.071, 23.262], [9.711, -0.561, 19.222], [0.252, 2.814, 22.905], [1.712, -0.686, 21.504], [4.24, 2.817, 21.31], [5.509, 4.226, 18.955], [3.27, 6.236, 17.499], [3.044, 1.012, 19.683], [5.493, 2.821, 22.897], [5.508, 1.517, 16.125], [0.817, 6.716, 18.169], [6.64, 4.572, 23.327], [5.946, 6.404, 17.818], [1.715, 2.817, 21.508], [9.455, 8.07, 23.282], [7.105, 4.765, 17.934], [8.558, 6.244, 17.652], [1.402, 1.063, 23.322], [9.104, 1.55, 12.976], [5.493, 6.322, 22.895], [6.801, 4.256, 16.021], [5.54, 1.253, 18.902], [2.148, 8.045, 17.346], [9.454, 2.814, 19.248], [3.372, -0.614, 17.635], [2.832, 1.067, 21.79], [6.643, 1.073, 23.332], [6.964, -0.677, 21.516], [7.166, 0.951, 17.557], [6.64, 8.073, 23.328], [2.831, 4.569, 21.79], [4.364, 6.3, 19.136], [1.712, 6.317, 21.503], [8.082, 8.073, 21.809], [7.221, 7.733, 15.95], [3.186, 8.033, 19.486], [2.942, 2.806, 17.58], [4.239, -0.68, 21.309], [9.46, 1.064, 23.279], [9.491, -0.69, 21.323], [9.801, 6.164, 19.213], [4.581, -0.441, 15.899], [0.137, 1.296, 18.853], [1.787, 0.876, 17.572], [8.968, 3.062, 15.239], [5.561, 7.302, 14.595], [5.271, 5.16, 13.84], [1.789, 3.313, 11.109], [0.896, 9.326, 18.535], [5.949, 9.708, 17.466], [5.982, 3.271, 11.604], [5.509, 7.888, 11.732], [8.449, -0.678, 17.672], [0.73, 4.09, 12.783], [0.819, 0.52, 13.774], [1.726, 4.67, 17.305], [8.034, 1.219, 15.629], [9.016, 7.472, 14.845], [6.869, 0.535, 13.519], [9.183, 5.158, 14.142], [5.653, 9.516, 14.354], [2.935, 6.264, 13.532], [2.01, 8.717, 13.708]]}, "notes_on_the_results": {"known_limit": "Where our DFT code holds a lanthanide's 4f shell in the core, it uses pslibrary's PAW files with an added f projector. That projector was set by agreement with VASP, so a repeat in VASP isn't wholly independent. "}, "run_times": ["melt and quench of 2 cells with the learned potential PET-MAD, 64 runs (165 atoms): 2,135 to 6,013 s each on 4 vCPUs (AMD EPYC, Intel Xeon).", "r²SCAN relaxation in our DFT code, 128 runs (165 atoms): 300 to 4,334 s each on 16 vCPUs (AMD EPYC, Intel Xeon).", "HSE06 single point in our DFT code, 4 runs (165 atoms): 596 to 1,143 s each on 16 vCPUs (AMD EPYC, Intel Xeon)."]}